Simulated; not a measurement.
{"fragment": "Al(N(CH3)2)", "formula": "AlC2H6N", "face": "η₂-CuAl(001)", "about": "Part of a network of reactions for the thermal atomic layer deposition of CuAl on itself. The slab was cut from the crystal at rev-vdW-DF2's lattice (a = 12.064, b = 4.085, c = 6.914 Å), and is 11.3 Å thick, with its lowest 70% of atoms held and Al and Cu outermost. That cell is monoclinic, with β = 124.9°. In rev-vdW-DF2 it had the lowest surface energy of 43 endings of 6 low-index faces that aren't polar, each in its smallest cell, at chemical potentials midway between those of the film's equilibria with its two neighbouring solids. In rev-vdW-DF2's tests of this slab with Cl, CO and an adatom, a finer k-mesh than the energies' moved an energy of adsorption by up to 0.02 eV (1.6%), a wider cell (where the site was the same) by 0.01 eV (1.1%), and more held layers by 0.05 eV (3.6%), where the percentages are of those energies' mean size. The film is taken to be this form of the crystal, though it may grow in another, or be amorphous.", "method": "Plane-wave PAW DFT. rev-vdW-DF2 made the structures and vibrations, from starts that learned potentials proposed, and r²SCAN+rVV10, optB88-vdW and RPBE are single points on those structures. optB88-vdW is close kin to rev-vdW-DF2, so their agreement shows little, and RPBE has no dispersion, so it binds large fragments too weakly. A star marks what is adsorbed. Each fragment is alone in its cell on a clean face, where a film that grows is crowded and rough. Energies are electronic, with no zero-point energy unless they say so. The slab is Al60Cu55, with its lowest 80 atoms held, in a cell of 1.23 nm² by 27.5 Å, with a dipole correction. Its k-mesh is 2×2 shifted for structures and 3×3 shifted for energies, which are extrapolated from a Gaussian smearing of 0.2 eV. Each energy had a search for lower electronic states. rev-vdW-DF2's also tested for a magnet, and the other methods have spin only where it found one. Free molecules and solids were relaxed in rev-vdW-DF2 too, in cells and meshes of their own, and each method has one cutoff for them and the slab. Atoms count as bonded within 1.22 times the sum of their covalent radii plus 0.1 Å, and hollows of different stacking aren't told apart. Wavenumbers are with the slab held still, so by the reduced mass the stretch of a bond to one of its atoms is too low, by up to about half where that atom is much the lighter.", "search": "The learned potential PET-MAD relaxed 112 starts, which were made by docking it at random sites. It then tried 64 changes to the lowest. Another learned potential relaxed 144 more starts. DFT relaxed 2 of the proposed structures.", "known_errors": ["Against 9 binding energies of H, O and small molecules on Ru, Rh and Ir, derived from measurements, the mean absolute error was 0.33 eV (29% of the mean size) in rev-vdW-DF2, 0.49 (43%) in r²SCAN+rVV10, 0.33 (29%) in optB88-vdW and 0.29 (25%) in RPBE. In rev-vdW-DF2, all of them were too strong. RPBE's error is mostly that of NH₃ and two alkanes, which it binds too weakly or not at all. In rev-vdW-DF2, 7 differences between them of over 0.2 eV (0.61 on average) were 25% off, and 100% had the right sign. So rev-vdW-DF2 missed our pass mark (0.2 eV and 25%, with differences under 50% off and 85% right in sign). Trends between faces are barely tested. No measured case had a halogen, a precursor or a large ligand, or was on Mo or a compound.", "In all 26 whole reactions that were checked against tabulated enthalpies (of metal halides, carbonyls and RuO₄), all four methods put the way from the gaseous precursor to the film too far uphill, by a mean 1.6 to 1.9 eV a molecule (47% to 57% of the mean size). Their spread doesn't show this error, and how it's shared among the steps is unknown.", "A random 75 early fragments were searched again, about three times as hard and from another seed. In rev-vdW-DF2 that found a state over 0.1 eV lower (3% of a mean formation energy) in 6 of them, by at most 0.8 eV. The larger ones among them had had about 50 to 65 starts on PET-MAD, where later ones have 112."], "formation_energy_eV": {"reaction": "Al(solid) + 2 CH4(g) + NH3(g) → Al(N(CH3)2)* + 2.5 H2(g)", "rev-vdW-DF2": 0.63, "r²SCAN+rVV10": 0.88, "optB88-vdW": 0.42, "RPBE": 1.83, "range": "1.41 eV, 150% of their mean size (0.46 eV without RPBE)", "signs": "agree"}, "in_rev-vdW-DF2": {"bonded": "Al to 3 Al and 2 Cu; N to 1 Al", "bonds_to_the_slab_Å": {"Al1–Cu(s)": [2.52, 2.72], "Al1–Al(s)": [2.58, 2.58, 2.92], "N6–Al(s)": [2.02]}, "own_bonds_Å": {"Al1–N6": 1.96, "C2–N6": 1.48, "N6–C7": 1.48}, "bader_charge_e": "not given, as its basins were doubtful", "work_function_eV": {"clean": 4.09, "with_it": 3.7}, "d_band_centre_of_the_bonded_atoms_when_clean_eV": -3.59, "largest_move_of_a_slab_atom_Å": 0.37, "poses_and_their_eV_above_it_on_the_structures_mesh": [["Al to 3 Al and 2 Cu; N to 1 Al", 0.0], ["Al to 3 Al and 2 Cu; N to 1 Al", 0.05]], "structure_Å": "Al1 0.00 0.00 1.49; C2 0.13 2.56 2.83; H3 -0.80 2.78 2.29; H4 0.67 3.51 2.99; H5 -0.12 2.13 3.82; N6 0.96 1.62 2.05; C7 2.20 1.33 2.83; H8 2.77 2.25 2.99; H9 1.94 0.89 3.81; H10 2.83 0.61 2.28; Cu(s) 0.12 0.20 -1.22; Al(s) 1.33 2.24 0.17; Cu(s) -1.02 -1.73 -0.04; Al(s) -2.11 0.61 0.15; Al(s) 1.55 -1.56 0.14"}, "run_times": ["a search for a fragment's poses with the learned potential PET-MAD (125 atoms): 584 s on 16 vCPUs (AMD EPYC).", "relaxations with a learned potential, and not DFT (125 atoms): 17 s on one shared H100.", "rev-vdW-DF2 relaxation of a slab, 3 runs (115 to 125 atoms): 109 to 313 s each on 16 vCPUs (AMD EPYC, Intel Xeon).", "rev-vdW-DF2 single point on a slab, with a search for lower electronic states, 3 runs (115 to 125 atoms): 61 to 696 s each on 16 vCPUs (AMD EPYC, Intel Xeon).", "r²SCAN+rVV10 single point on a slab, with a search for lower electronic states, 2 runs (115 to 125 atoms): 171 to 411 s each on 16 vCPUs (AMD EPYC, Intel Xeon).", "optB88-vdW single point on a slab, with a search for lower electronic states, 2 runs (115 to 125 atoms): 52 to 266 s each on 16 vCPUs (AMD EPYC, Intel Xeon).", "RPBE single point on a slab, with a search for lower electronic states, 2 runs (115 to 125 atoms): 43 to 94 s each on 16 vCPUs (AMD EPYC, Intel Xeon).", "rev-vdW-DF2 force constants of an adsorbate by finite differences in the DFT code, 2 runs (125 atoms): 1,961 to 2,233 s each on 16 vCPUs (Intel Xeon)."]}